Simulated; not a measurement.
{"formula": "SrP4", "space_group": "P2_1/c", "property": "effective masses", "method": {"name": "r²SCAN+rVV10 without spin–orbit coupling or phonons, as the bare bands' conductivity masses, averaged over each edge's carriers at 300 K", "program": "The DFT code and BoltzTraP2 26.3.1"}, "notes": ["A carrier's mass is the harmonic mean over directions.", "The distance to the next band is the least at one k-point, among the states within 0.1 eV of the edge.", "Coordinates of k are in the reciprocal axes of the conventional cell."], "caution": "Some of these results are doubtful; see the notes after them.", "structure": {"cell": {"a": 6.064, "b": 5.286, "c": 7.908, "beta": 98.25}, "sites": [["Sr", "2a", 0, 0, 0], ["P", "4e", 0.3051, 0.2032, 0.7635], ["P", "4e", 0.4076, 0.5907, 0.102]], "relaxed_in": "r²SCAN+rVV10", "starting_structure": "a calculated one from the Alexandria database"}, "values": {"electron_mass_mₑ": 0.81, "electron_masses_by_direction_mₑ": {"at 15° from [101]": 0.36, "along b": 1.6, "along [10−1]": 2.9}, "electron_density_of_states_mass_mₑ": 1.4, "effective_density_of_conduction_states_at_300_K_per_cm3": 4e+19, "conduction_bottom_at": "Γ", "distance_to_the_next_conduction_band_eV": 0.91, "hole_mass_mₑ": 0.5, "hole_masses_by_direction_mₑ": {"at 19° from a": 0.34, "at 19° from the normal to the ab plane": 0.53, "along b": 0.85}, "hole_density_of_states_mass_mₑ": 0.51, "effective_density_of_valence_states_at_300_K_per_cm3": 9.1e+18, "valence_top_at": "zone-boundary point k = (0.5, 0, 0)", "distance_to_the_next_valence_band_eV": 0.81}, "ground_state": {"method": "r²SCAN+rVV10", "program": "dft", "energy_above_hull_meV_per_atom": 81, "magnetic_order": "none"}, "notes_on_the_results": {"notes": ["The gap of these bands, 0.34 eV, is well under HSE06's with spin–orbit coupling, 0.85, so their edges may be other states than the real ones, or have other shapes.", "The remaining notes are on the crystal's structure and ground state.", "In r²SCAN+rVV10, a gap as narrow as this crystal's is often half the real one, or less."], "on_the_method": {"known_error": "These bands' gap is far from HSE06's, which our tests don't cover, and a light band's mass can then be off by a factor of two or more."}}, "run_times": {"this_property": ["r²SCAN+rVV10 single point with band energies, 6 runs (10 atoms, 90 k-points): from 6 s (bands at 56 k-points) to 9 s (bands at 320 k-points) on 16 vCPUs (AMD EPYC), summing to 45 s.", "BoltzTraP2, band interpolation and Boltzmann transport (10 atoms, 2 bands, 623 irreducible k-points): 24 s on 4 vCPUs (AMD EPYC).", "Together these used 14 vCPU-minutes."]}}